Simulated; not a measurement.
{"material": "amorphous Si₀.₅Sr₀.₅O₁.₀₉N₀.₂₇ on GaN", "family": "amorphous insulators on GaN and silicon carbide", "design": {"channel": "GaN", "host": "Si", "guest": "Sr", "share": 0.5, "nitrogen": 0.2}, "what": "one periodic stack of amorphous Si₀.₅Sr₀.₅O₁.₀₉N₀.₂₇ and GaN(0001), with two interfaces", "formula": "Ga120Sr25H18N136O60Si25", "method": "Quenched from the melt with the learned potential PET-MAD, and partly relaxed in r²SCAN with the channel's inner planes held. The barriers use this stack's line-up, HSE06 edges for the channel, and dielectric-dependent PBE0 edges for the vibrating glass. The channel is two mirrored halves, whose backs are capped with hydrogen and face each other across a gap.", "check_against_measurements": {"summary": "Barriers for holes were compared with 18 photoemission values from three groups, mostly of simple oxides on GaN. A change of insulator within one group's values was 0.63 eV off, against 1.03 eV for predicting no change, but among the metal oxides alone it was hardly better than predicting no change. Barriers for electrons failed the same check (1.6 eV off, no better than no change), and oxynitrides, the interface's own dipole and the other properties are unchecked.", "properties": {"barrier for holes": {"bar": "missed, with an error in a change of 0.63 eV, where 0.5 was allowed and predicting no change gives 1.03", "least_change_taken_as_resolved": "0.65 eV"}}, "failed": {"barrier for electrons": "an error in a change of 1.63 eV, against a bar of 0.50 and 1.60 for predicting no change"}}, "caveats": ["By our own rule, a cell is partly crystallised if its cations' strongest Bragg peak is over half a perfect crystal's. Glassy ones have 0.15 to 0.4 of it, and some lie between.", "The hybrid's gaps of these glasses can miss those of real films by about 2 eV either way. Silica's is 9.9 eV against a measured 8.9 (Afanas'ev and Stesmans, 2000), and MgO's barriers on GaN are 2.3 eV for holes and 0.1 for electrons, against a measured 1.2 and 2.8 (Supardan and colleagues, 2019)."], "caution": "Some of these results are doubtful; see the notes after them.", "against_photoemission": "This very pair wasn't compared. In the check's SiO₂ on GaN, the barrier for holes is within 0.1 eV of the median of 2 series of measurements (whose values span 1.2 eV). Nitrogen moves the valence edge, and this design may miss by another amount.", "quench_ps": 13.8, "partly_crystallised": false, "strongest_bragg_peak_of_the_cations": 0.156, "barriers_ev": {"electrons": 2.154, "holes": 0.287}, "r2scan_gap_at_one_k_point_ev": 0.503, "largest_force_left_ev_angstrom": 0.093, "structure_from_learned_potential": {"lattice_angstrom": [[9.567, 5.524, 0.0], [-9.567, 5.524, 0.0], [0.0, 0.0, 49.433]], "sites_fractional": [["Ga", 0.0064, 0.5001, 0.5621], ["Ga", 0.1661, 0.8342, 0.572], ["Ga", 0.9955, 0.9902, 0.5672], ["Ga", 0.1672, 0.3354, 0.5683], ["Ga", 0.3502, 0.6639, 0.567], ["Ga", 0.3285, 0.1689, 0.5718], ["Ga", 0.5022, 0.5151, 0.5669], ["Ga", 0.6517, 0.8168, 0.5649], ["Ga", 0.5003, 0.0038, 0.5666], ["Ga", 0.6686, 0.3339, 0.568], ["Ga", 0.8408, 0.6699, 0.5683], ["Ga", 0.8305, 0.1617, 0.5658], ["N", 0.1777, 0.6678, 0.557], ["N", 0.3321, 0.0037, 0.5567], ["N", 0.1616, 0.164, 0.5559], ["N", 0.3317, 0.4947, 0.5525], ["N", 0.4983, 0.8388, 0.553], ["N", 0.5007, 0.3395, 0.558], ["N", 0.6754, 0.665, 0.5533], ["N", 0.8252, 0.9905, 0.5553], ["N", 0.667, 0.1692, 0.5534], ["N", 0.8373, 0.5005, 0.5555], ["N", 0.0034, 0.8305, 0.5535], ["N", 0.9969, 0.329, 0.5538], ["Ga", 0.1701, 0.6696, 0.5154], ["Ga", 0.3321, 0.0007, 0.5164], ["Ga", 0.1666, 0.1662, 0.516], ["Ga", 0.3328, 0.499, 0.514], ["Ga", 0.4997, 0.8346, 0.514], ["Ga", 0.4989, 0.3333, 0.5163], ["Ga", 0.6682, 0.666, 0.5142], ["Ga", 0.8329, 0.9986, 0.515], ["Ga", 0.6665, 0.1668, 0.5145], ["Ga", 0.8324, 0.5003, 0.5148], ["Ga", 0.0007, 0.833, 0.515], ["Ga", 0.0002, 0.3318, 0.5142], ["N", 0.0, 0.5, 0.5021], ["N", 0.1667, 0.8333, 0.5021], ["N", 0.0, 0.0, 0.5021], ["N", 0.1667, 0.3333, 0.5021], ["N", 0.3333, 0.6667, 0.5021], ["N", 0.3333, 0.1667, 0.5021], ["N", 0.5, 0.5, 0.5021], ["N", 0.6667, 0.8333, 0.5021], ["N", 0.5, 0.0, 0.5021], ["N", 0.6667, 0.3333, 0.5021], ["N", 0.8333, 0.6667, 0.5021], ["N", 0.8333, 0.1667, 0.5021], ["Ga", 0.0, 0.5, 0.4625], ["Ga", 0.1667, 0.8333, 0.4625], ["Ga", 0.0, 0.0, 0.4625], ["Ga", 0.1667, 0.3333, 0.4625], ["Ga", 0.3333, 0.6667, 0.4625], ["Ga", 0.3333, 0.1667, 0.4625], ["Ga", 0.5, 0.5, 0.4625], ["Ga", 0.6667, 0.8333, 0.4625], ["Ga", 0.5, 0.0, 0.4625], ["Ga", 0.6667, 0.3333, 0.4625], ["Ga", 0.8333, 0.6667, 0.4625], ["Ga", 0.8333, 0.1667, 0.4625], ["N", 0.1667, 0.6667, 0.4496], ["N", 0.3333, 1.0, 0.4496], ["N", 0.1667, 0.1667, 0.4496], ["N", 0.3333, 0.5, 0.4496], ["N", 0.5, 0.8333, 0.4496], ["N", 0.5, 0.3333, 0.4496], ["N", 0.6667, 0.6667, 0.4496], ["N", 0.8333, 1.0, 0.4496], ["N", 0.6667, 0.1667, 0.4496], ["N", 0.8333, 0.5, 0.4496], ["N", 0.0, 0.8333, 0.4496], ["N", 1.0, 0.3333, 0.4496], ["Ga", 0.1667, 0.6667, 0.41], ["Ga", 0.3333, 1.0, 0.41], ["Ga", 0.1667, 0.1667, 0.41], ["Ga", 0.3333, 0.5, 0.41], ["Ga", 0.5, 0.8333, 0.41], ["Ga", 0.5, 0.3333, 0.41], ["Ga", 0.6667, 0.6667, 0.41], ["Ga", 0.8333, 1.0, 0.41], ["Ga", 0.6667, 0.1667, 0.41], ["Ga", 0.8333, 0.5, 0.41], ["Ga", 0.0, 0.8333, 0.41], ["Ga", 1.0, 0.3333, 0.41], ["N", 0.0, 0.5, 0.397], ["N", 0.1667, 0.8333, 0.397], ["N", 0.0, 0.0, 0.397], ["N", 0.1667, 0.3333, 0.397], ["N", 0.3333, 0.6667, 0.397], ["N", 0.3333, 0.1667, 0.397], ["N", 0.5, 0.5, 0.397], ["N", 0.6667, 0.8333, 0.397], ["N", 0.5, 0.0, 0.397], ["N", 0.6667, 0.3333, 0.397], ["N", 0.8333, 0.6667, 0.397], ["N", 0.8333, 0.1667, 0.397], ["Ga", 0.0, 0.5, 0.3574], ["Ga", 0.1667, 0.8333, 0.3574], ["Ga", 0.0, 0.0, 0.3574], ["Ga", 0.1667, 0.3333, 0.3574], ["Ga", 0.3333, 0.6667, 0.3574], ["Ga", 0.3333, 0.1667, 0.3574], ["Ga", 0.5, 0.5, 0.3574], ["Ga", 0.6667, 0.8333, 0.3574], ["Ga", 0.5, 0.0, 0.3574], ["Ga", 0.6667, 0.3333, 0.3574], ["Ga", 0.8333, 0.6667, 0.3574], ["Ga", 0.8333, 0.1667, 0.3574], ["N", 0.1667, 0.6667, 0.3445], ["N", 0.3333, 1.0, 0.3445], ["N", 0.1667, 0.1667, 0.3445], ["N", 0.3333, 0.5, 0.3445], ["N", 0.5, 0.8333, 0.3445], ["N", 0.5, 0.3333, 0.3445], ["N", 0.6667, 0.6667, 0.3445], ["N", 0.8333, 1.0, 0.3445], ["N", 0.6667, 0.1667, 0.3445], ["N", 0.8333, 0.5, 0.3445], ["N", 0.0, 0.8333, 0.3445], ["N", 1.0, 0.3333, 0.3445], ["H", 0.3333, 1.0, 0.3239], ["H", 0.1667, 0.1667, 0.3239], ["H", 0.3333, 0.5, 0.3239], ["H", 0.5, 0.8333, 0.3239], ["H", 0.6667, 0.6667, 0.3239], ["H", 0.6667, 0.1667, 0.3239], ["H", 0.8333, 0.5, 0.3239], ["H", 0.0, 0.8333, 0.3239], ["H", 1.0, 0.3333, 0.3239], ["Ga", 0.003, 0.4987, 0.0017], ["Ga", 0.1696, 0.8315, 0.0003], ["Ga", 0.0027, 0.998, 0.0023], ["Ga", 0.1678, 0.324, 0.9984], ["Ga", 0.336, 0.6618, 0.0025], ["Ga", 0.3392, 0.1683, 0.9962], ["Ga", 0.5047, 0.504, 0.9969], ["Ga", 0.6735, 0.8346, 0.0027], ["Ga", 0.5044, 0.0006, 0.008], ["Ga", 0.6691, 0.3328, 0.997], ["Ga", 0.8322, 0.6643, 0.0014], ["Ga", 0.8375, 0.1662, 0.9985], ["N", 0.1701, 0.667, 0.0141], ["N", 0.3352, 0.9996, 0.0124], ["N", 0.1729, 0.1646, 0.0134], ["N", 0.3334, 0.4933, 0.0122], ["N", 0.5023, 0.8315, 0.0137], ["N", 0.5031, 0.3345, 0.0111], ["N", 0.6669, 0.6649, 0.0146], ["N", 0.8379, 0.0028, 0.0141], ["N", 0.6707, 0.1683, 0.0131], ["N", 0.8347, 0.4971, 0.0125], ["N", 0.0036, 0.8295, 0.0132], ["N", 0.0055, 0.3326, 0.0123], ["Ga", 0.1666, 0.6667, 0.0531], ["Ga", 0.3314, 0.0009, 0.0529], ["Ga", 0.1684, 0.1675, 0.0523], ["Ga", 0.3335, 0.4972, 0.052], ["Ga", 0.5004, 0.8315, 0.0539], ["Ga", 0.5003, 0.3337, 0.0509], ["Ga", 0.6658, 0.665, 0.0531], ["Ga", 0.8344, 0.0012, 0.053], ["Ga", 0.67, 0.1701, 0.053], ["Ga", 0.8328, 0.4992, 0.0523], ["Ga", 0.0, 0.8325, 0.0528], ["Ga", 0.0016, 0.3329, 0.0521], ["N", 0.0, 0.5, 0.0655], ["N", 0.1667, 0.8333, 0.0655], ["N", 0.0, 0.0, 0.0655], ["N", 0.1667, 0.3333, 0.0655], ["N", 0.3333, 0.6667, 0.0655], ["N", 0.3333, 0.1667, 0.0655], ["N", 0.5, 0.5, 0.0655], ["N", 0.6667, 0.8333, 0.0655], ["N", 0.5, 0.0, 0.0655], ["N", 0.6667, 0.3333, 0.0655], ["N", 0.8333, 0.6667, 0.0655], ["N", 0.8333, 0.1667, 0.0655], ["Ga", 0.0, 0.5, 0.1051], ["Ga", 0.1667, 0.8333, 0.1051], ["Ga", 0.0, 0.0, 0.1051], ["Ga", 0.1667, 0.3333, 0.1051], ["Ga", 0.3333, 0.6667, 0.1051], ["Ga", 0.3333, 0.1667, 0.1051], ["Ga", 0.5, 0.5, 0.1051], ["Ga", 0.6667, 0.8333, 0.1051], ["Ga", 0.5, 0.0, 0.1051], ["Ga", 0.6667, 0.3333, 0.1051], ["Ga", 0.8333, 0.6667, 0.1051], ["Ga", 0.8333, 0.1667, 0.1051], ["N", 0.1667, 0.6667, 0.118], ["N", 0.3333, 1.0, 0.118], ["N", 0.1667, 0.1667, 0.118], ["N", 0.3333, 0.5, 0.118], ["N", 0.5, 0.8333, 0.118], ["N", 0.5, 0.3333, 0.118], ["N", 0.6667, 0.6667, 0.118], ["N", 0.8333, 1.0, 0.118], ["N", 0.6667, 0.1667, 0.118], ["N", 0.8333, 0.5, 0.118], ["N", 0.0, 0.8333, 0.118], ["N", 1.0, 0.3333, 0.118], ["Ga", 0.1667, 0.6667, 0.1576], ["Ga", 0.3333, 1.0, 0.1576], ["Ga", 0.1667, 0.1667, 0.1576], ["Ga", 0.3333, 0.5, 0.1576], ["Ga", 0.5, 0.8333, 0.1576], ["Ga", 0.5, 0.3333, 0.1576], ["Ga", 0.6667, 0.6667, 0.1576], ["Ga", 0.8333, 1.0, 0.1576], ["Ga", 0.6667, 0.1667, 0.1576], ["Ga", 0.8333, 0.5, 0.1576], ["Ga", 0.0, 0.8333, 0.1576], ["Ga", 1.0, 0.3333, 0.1576], ["N", 0.0, 0.5, 0.1706], ["N", 0.1667, 0.8333, 0.1706], ["N", 0.0, 0.0, 0.1706], ["N", 0.1667, 0.3333, 0.1706], ["N", 0.3333, 0.6667, 0.1706], ["N", 0.3333, 0.1667, 0.1706], ["N", 0.5, 0.5, 0.1706], ["N", 0.6667, 0.8333, 0.1706], ["N", 0.5, 0.0, 0.1706], ["N", 0.6667, 0.3333, 0.1706], ["N", 0.8333, 0.6667, 0.1706], ["N", 0.8333, 0.1667, 0.1706], ["Ga", 0.0, 0.5, 0.2102], ["Ga", 0.1667, 0.8333, 0.2102], ["Ga", 0.0, 0.0, 0.2102], ["Ga", 0.1667, 0.3333, 0.2102], ["Ga", 0.3333, 0.6667, 0.2102], ["Ga", 0.3333, 0.1667, 0.2102], ["Ga", 0.5, 0.5, 0.2102], ["Ga", 0.6667, 0.8333, 0.2102], ["Ga", 0.5, 0.0, 0.2102], ["Ga", 0.6667, 0.3333, 0.2102], ["Ga", 0.8333, 0.6667, 0.2102], ["Ga", 0.8333, 0.1667, 0.2102], ["N", 0.1667, 0.6667, 0.2231], ["N", 0.3333, 1.0, 0.2231], ["N", 0.1667, 0.1667, 0.2231], ["N", 0.3333, 0.5, 0.2231], ["N", 0.5, 0.8333, 0.2231], ["N", 0.5, 0.3333, 0.2231], ["N", 0.6667, 0.6667, 0.2231], ["N", 0.8333, 1.0, 0.2231], ["N", 0.6667, 0.1667, 0.2231], ["N", 0.8333, 0.5, 0.2231], ["N", 0.0, 0.8333, 0.2231], ["N", 1.0, 0.3333, 0.2231], ["H", 0.3333, 1.0, 0.2437], ["H", 0.1667, 0.1667, 0.2437], ["H", 0.3333, 0.5, 0.2437], ["H", 0.5, 0.8333, 0.2437], ["H", 0.6667, 0.6667, 0.2437], ["H", 0.6667, 0.1667, 0.2437], ["H", 0.8333, 0.5, 0.2437], ["H", 0.0, 0.8333, 0.2437], ["H", 1.0, 0.3333, 0.2437], ["N", 0.1302, 0.8202, 0.6082], ["O", 0.5084, 0.9986, 0.6836], ["N", 0.9925, 0.0516, 0.8579], ["O", 0.1078, 0.0771, 0.9201], ["N", 0.0292, 0.0527, 0.7986], ["Sr", 0.475, 0.2462, 0.803], ["Sr", 0.3134, 0.4871, 0.9304], ["Si", 0.8823, 0.8754, 0.8468], ["O", 0.3162, 0.4747, 0.6889], ["O", 0.6785, 0.1463, 0.6464], ["O", 0.2569, 0.5238, 0.8111], ["O", 0.5949, 0.7827, 0.8768], ["Si", 0.0336, 0.2237, 0.8715], ["Sr", 0.5313, 0.3643, 0.9329], ["N", 0.5779, 0.0743, 0.8009], ["O", 0.033, 0.528, 0.9639], ["O", 0.4587, 0.2069, 0.8941], ["Si", 0.5227, 0.9529, 0.7748], ["O", 0.4704, 0.0917, 0.8493], ["O", 0.4142, 0.1189, 0.65], ["O", 0.87, 0.7968, 0.7037], ["O", 0.7114, 0.2261, 0.7291], ["Sr", 0.2656, 0.8465, 0.6497], ["O", 0.813, 0.6769, 0.9647], ["Sr", 0.0316, 0.1672, 0.6291], ["O", 0.0046, 0.8455, 0.8323], ["O", 0.0224, 0.0024, 0.9656], ["O", 0.674, 0.3253, 0.9605], ["Sr", 0.7457, 0.5084, 0.6453], ["O", 0.2257, 0.6563, 0.8688], ["Si", 0.8664, 0.6589, 0.7169], ["Si", 0.0858, 0.4158, 0.8124], ["Si", 0.5504, 0.2436, 0.8669], ["N", 0.1057, 0.2147, 0.7098], ["Si", 0.1125, 0.9698, 0.8097], ["O", 0.065, 0.332, 0.6641], ["O", 0.0383, 0.4655, 0.724], ["Si", 0.985, 0.8232, 0.6184], ["Sr", 0.217, 0.0702, 0.8797], ["O", 0.682, 0.6921, 0.6634], ["Sr", 0.8272, 0.0826, 0.7934], ["O", 0.6862, 0.8344, 0.966], ["Si", 0.6805, 0.1638, 0.6138], ["O", 0.9841, 0.6146, 0.8941], ["Sr", 0.2377, 0.8707, 0.7476], ["O", 0.3041, 0.1817, 0.6083], ["Si", 0.7419, 0.1497, 0.8827], ["O", 0.6413, 0.9143, 0.7672], ["O", 0.1978, 0.6387, 0.9217], ["Sr", 0.8469, 0.5317, 0.852], ["Si", 0.1806, 0.3162, 0.6821], ["O", 0.4877, 0.8491, 0.8351], ["Sr", 0.4869, 0.3961, 0.6967], ["O", 0.648, 0.0739, 0.9091], ["Si", 0.1536, 0.6935, 0.893], ["Sr", 0.1505, 0.0366, 0.6941], ["O", 0.9141, 0.5815, 0.6927], ["Si", 0.3672, 0.2355, 0.6387], ["O", 0.1708, 0.2844, 0.9601], ["O", 0.5426, 0.0193, 0.6034], ["N", 0.7425, 0.8514, 0.8285], ["O", 0.2063, 0.728, 0.7025], ["Si", 0.639, 0.8767, 0.8494], ["Sr", 0.9883, 0.8039, 0.929], ["O", 0.9642, 0.9505, 0.6037], ["O", 0.1714, 0.3796, 0.603], ["Sr", 0.532, 0.6759, 0.7861], ["Si", 0.6665, 0.694, 0.8908], ["O", 0.4843, 0.0311, 0.7508], ["Si", 0.8372, 0.823, 0.6707], ["O", 0.3158, 0.6582, 0.9652], ["O", 0.6695, 0.525, 0.7852], ["O", 0.4964, 0.3951, 0.6386], ["N", 0.693, 0.0529, 0.8534], ["Sr", 0.8619, 0.3493, 0.9333], ["Si", 0.1794, 0.6606, 0.954], ["N", 0.3218, 0.1478, 0.958], ["O", 0.5739, 0.3633, 0.8461], ["Sr", 0.2324, 0.7344, 0.8198], ["O", 0.4032, 0.7383, 0.6497], ["Si", 0.5955, 0.4749, 0.7559], ["O", 0.3776, 0.8038, 0.7783], ["O", 0.2148, 0.8609, 0.8988], ["N", 0.5231, 0.5468, 0.9595], ["O", 0.8169, 0.1542, 0.6036], ["O", 0.6891, 0.3097, 0.6049], ["Sr", 0.433, 0.7374, 0.6958], ["Si", 0.55, 0.1811, 0.734], ["Sr", 0.4184, 0.0077, 0.9283], ["O", 0.5039, 0.6708, 0.5916], ["O", 0.7119, 0.2827, 0.8755], ["N", 0.4571, 0.4902, 0.7499], ["O", 0.2265, 0.1216, 0.8296], ["Si", 0.6784, 0.693, 0.9527], ["O", 0.2056, 0.9211, 0.7945], ["Si", 0.0522, 0.6087, 0.7127], ["O", 0.1841, 0.8069, 0.9614], ["Sr", 0.3473, 0.5125, 0.6356], ["Sr", 0.8671, 0.2002, 0.6951], ["N", 0.2461, 0.2308, 0.6609], ["Sr", 0.1971, 0.3888, 0.7448], ["Sr", 0.8336, 0.0175, 0.9317], ["O", 0.8125, 0.7464, 0.8703], ["O", 0.5715, 0.3079, 0.7565], ["O", 0.8318, 0.9687, 0.669], ["Si", 0.0829, 0.1449, 0.8278], ["O", 0.0145, 0.3366, 0.784], ["N", 0.9959, 0.682, 0.7384], ["Sr", 0.8615, 0.4268, 0.7601], ["O", 0.7118, 0.5432, 0.7292], ["O", 0.8396, 0.1757, 0.9627], ["Si", 0.1638, 0.1318, 0.9507], ["O", 0.6329, 0.3002, 0.6786], ["Sr", 0.3413, 0.5193, 0.8585], ["Si", 0.5541, 0.1424, 0.6679], ["O", 0.009, 0.5028, 0.8218], ["N", 0.9735, 0.8311, 0.6527], ["O", 0.8416, 0.6776, 0.6057], ["N", 0.7373, 0.7501, 0.9209], ["N", 0.9106, 0.2198, 0.8912], ["O", 0.1911, 0.3105, 0.8842], ["N", 0.069, 0.2869, 0.8362], ["Si", 0.5548, 0.0265, 0.8329], ["O", 0.5356, 0.536, 0.8908], ["Sr", 0.6306, 0.8729, 0.6355], ["O", 0.413, 0.1545, 0.7169]]}, "structure_after_r2scan": {"lattice_angstrom": [[9.567, 5.524, 0.0], [-9.567, 5.524, 0.0], [0.0, 0.0, 49.433]], "sites_fractional": [["Ga", 0.0054, 0.4987, 0.5635], ["Ga", 0.1627, 0.833, 0.5723], ["Ga", 0.9938, 0.9899, 0.5671], ["Ga", 0.163, 0.3335, 0.5682], ["Ga", 0.3478, 0.6636, 0.5671], ["Ga", 0.3258, 0.1687, 0.5716], ["Ga", 0.4992, 0.5145, 0.5672], ["Ga", 0.6499, 0.8168, 0.5659], ["Ga", 0.4972, 0.0029, 0.5664], ["Ga", 0.6661, 0.3342, 0.5675], ["Ga", 0.8382, 0.669, 0.5681], ["Ga", 0.827, 0.162, 0.5658], ["N", 0.1755, 0.6674, 0.5569], ["N", 0.3291, 0.0031, 0.5566], ["N", 0.1595, 0.1635, 0.5555], ["N", 0.3291, 0.4937, 0.5526], ["N", 0.4973, 0.8384, 0.5531], ["N", 0.4981, 0.3391, 0.5576], ["N", 0.6721, 0.6648, 0.5534], ["N", 0.8233, 0.9909, 0.5554], ["N", 0.6638, 0.1688, 0.5532], ["N", 0.8363, 0.5001, 0.5555], ["N", 0.0009, 0.8298, 0.5534], ["N", 0.9934, 0.328, 0.5534], ["Ga", 0.1696, 0.6693, 0.5159], ["Ga", 0.3315, 0.0006, 0.5166], ["Ga", 0.1661, 0.1663, 0.5161], ["Ga", 0.3326, 0.4989, 0.5142], ["Ga", 0.4997, 0.8346, 0.5142], ["Ga", 0.4985, 0.3335, 0.5165], ["Ga", 0.6678, 0.6662, 0.5145], ["Ga", 0.8324, 0.9983, 0.5154], ["Ga", 0.6661, 0.1668, 0.5145], ["Ga", 0.8329, 0.5003, 0.5152], ["Ga", 0.0006, 0.833, 0.5151], ["Ga", 0.9997, 0.3321, 0.5144], ["N", 0.0, 0.5, 0.5021], ["N", 0.1667, 0.8333, 0.5021], ["N", 0.0, 0.0, 0.5021], ["N", 0.1667, 0.3333, 0.5021], ["N", 0.3333, 0.6667, 0.5021], ["N", 0.3333, 0.1667, 0.5021], ["N", 0.5, 0.5, 0.5021], ["N", 0.6667, 0.8333, 0.5021], ["N", 0.5, 0.0, 0.5021], ["N", 0.6667, 0.3333, 0.5021], ["N", 0.8333, 0.6667, 0.5021], ["N", 0.8333, 0.1667, 0.5021], ["Ga", 0.0, 0.5, 0.4625], ["Ga", 0.1667, 0.8333, 0.4625], ["Ga", 0.0, 0.0, 0.4625], ["Ga", 0.1667, 0.3333, 0.4625], ["Ga", 0.3333, 0.6667, 0.4625], ["Ga", 0.3333, 0.1667, 0.4625], ["Ga", 0.5, 0.5, 0.4625], ["Ga", 0.6667, 0.8333, 0.4625], ["Ga", 0.5, 0.0, 0.4625], ["Ga", 0.6667, 0.3333, 0.4625], ["Ga", 0.8333, 0.6667, 0.4625], ["Ga", 0.8333, 0.1667, 0.4625], ["N", 0.1667, 0.6667, 0.4496], ["N", 0.3333, 1.0, 0.4496], ["N", 0.1667, 0.1667, 0.4496], ["N", 0.3333, 0.5, 0.4496], ["N", 0.5, 0.8333, 0.4496], ["N", 0.5, 0.3333, 0.4496], ["N", 0.6667, 0.6667, 0.4496], ["N", 0.8333, 1.0, 0.4496], ["N", 0.6667, 0.1667, 0.4496], ["N", 0.8333, 0.5, 0.4496], ["N", 0.0, 0.8333, 0.4496], ["N", 1.0, 0.3333, 0.4496], ["Ga", 0.1667, 0.6667, 0.41], ["Ga", 0.3333, 1.0, 0.41], ["Ga", 0.1667, 0.1667, 0.41], ["Ga", 0.3333, 0.5, 0.41], ["Ga", 0.5, 0.8333, 0.41], ["Ga", 0.5, 0.3333, 0.41], ["Ga", 0.6667, 0.6667, 0.41], ["Ga", 0.8333, 1.0, 0.41], ["Ga", 0.6667, 0.1667, 0.41], ["Ga", 0.8333, 0.5, 0.41], ["Ga", 0.0, 0.8333, 0.41], ["Ga", 1.0, 0.3333, 0.41], ["N", 0.0, 0.5, 0.397], ["N", 0.1667, 0.8333, 0.397], ["N", 0.0, 0.0, 0.397], ["N", 0.1667, 0.3333, 0.397], ["N", 0.3333, 0.6667, 0.397], ["N", 0.3333, 0.1667, 0.397], ["N", 0.5, 0.5, 0.397], ["N", 0.6667, 0.8333, 0.397], ["N", 0.5, 0.0, 0.397], ["N", 0.6667, 0.3333, 0.397], ["N", 0.8333, 0.6667, 0.397], ["N", 0.8333, 0.1667, 0.397], ["Ga", 0.0, 0.5, 0.3574], ["Ga", 0.1667, 0.8333, 0.3574], ["Ga", 0.0, 0.0, 0.3574], ["Ga", 0.1667, 0.3333, 0.3574], ["Ga", 0.3333, 0.6667, 0.3574], ["Ga", 0.3333, 0.1667, 0.3574], ["Ga", 0.5, 0.5, 0.3574], ["Ga", 0.6667, 0.8333, 0.3574], ["Ga", 0.5, 0.0, 0.3574], ["Ga", 0.6667, 0.3333, 0.3574], ["Ga", 0.8333, 0.6667, 0.3574], ["Ga", 0.8333, 0.1667, 0.3574], ["N", 0.1667, 0.6667, 0.3445], ["N", 0.3333, 1.0, 0.3445], ["N", 0.1667, 0.1667, 0.3445], ["N", 0.3333, 0.5, 0.3445], ["N", 0.5, 0.8333, 0.3445], ["N", 0.5, 0.3333, 0.3445], ["N", 0.6667, 0.6667, 0.3445], ["N", 0.8333, 1.0, 0.3445], ["N", 0.6667, 0.1667, 0.3445], ["N", 0.8333, 0.5, 0.3445], ["N", 0.0, 0.8333, 0.3445], ["N", 1.0, 0.3333, 0.3445], ["H", 0.3333, 1.0, 0.3239], ["H", 0.1667, 0.1667, 0.3239], ["H", 0.3333, 0.5, 0.3239], ["H", 0.5, 0.8333, 0.3239], ["H", 0.6667, 0.6667, 0.3239], ["H", 0.6667, 0.1667, 0.3239], ["H", 0.8333, 0.5, 0.3239], ["H", 0.0, 0.8333, 0.3239], ["H", 1.0, 0.3333, 0.3239], ["Ga", 0.0026, 0.5015, 0.0015], ["Ga", 0.1688, 0.834, 0.0002], ["Ga", 0.0014, 0.0003, 0.002], ["Ga", 0.167, 0.3269, 0.9981], ["Ga", 0.3348, 0.6638, 0.0018], ["Ga", 0.3367, 0.1705, 0.9961], ["Ga", 0.5032, 0.5063, 0.9968], ["Ga", 0.6723, 0.8369, 0.0022], ["Ga", 0.5038, 0.0026, 0.0076], ["Ga", 0.6682, 0.3346, 0.9976], ["Ga", 0.8307, 0.6665, 0.001], ["Ga", 0.8374, 0.1685, 0.9979], ["N", 0.1699, 0.6695, 0.014], ["N", 0.3348, 0.0019, 0.0122], ["N", 0.1711, 0.167, 0.0134], ["N", 0.3322, 0.4959, 0.0121], ["N", 0.501, 0.833, 0.0135], ["N", 0.5017, 0.3362, 0.0112], ["N", 0.6662, 0.6675, 0.0145], ["N", 0.8367, 0.0044, 0.0139], ["N", 0.6708, 0.1697, 0.0131], ["N", 0.8348, 0.5004, 0.0126], ["N", 0.0027, 0.8318, 0.013], ["N", 0.0049, 0.3351, 0.0122], ["Ga", 0.1667, 0.667, 0.053], ["Ga", 0.3313, 0.0012, 0.0528], ["Ga", 0.1682, 0.1678, 0.0522], ["Ga", 0.3332, 0.4976, 0.0518], ["Ga", 0.5002, 0.8316, 0.0536], ["Ga", 0.5, 0.3341, 0.0509], ["Ga", 0.6657, 0.6654, 0.0529], ["Ga", 0.8342, 0.0014, 0.0527], ["Ga", 0.6701, 0.1701, 0.0528], ["Ga", 0.8329, 0.4998, 0.0522], ["Ga", 0.9998, 0.8328, 0.0525], ["Ga", 0.0016, 0.3332, 0.0519], ["N", 0.0, 0.5, 0.0655], ["N", 0.1667, 0.8333, 0.0655], ["N", 0.0, 0.0, 0.0655], ["N", 0.1667, 0.3333, 0.0655], ["N", 0.3333, 0.6667, 0.0655], ["N", 0.3333, 0.1667, 0.0655], ["N", 0.5, 0.5, 0.0655], ["N", 0.6667, 0.8333, 0.0655], ["N", 0.5, 0.0, 0.0655], ["N", 0.6667, 0.3333, 0.0655], ["N", 0.8333, 0.6667, 0.0655], ["N", 0.8333, 0.1667, 0.0655], ["Ga", 0.0, 0.5, 0.1051], ["Ga", 0.1667, 0.8333, 0.1051], ["Ga", 0.0, 0.0, 0.1051], ["Ga", 0.1667, 0.3333, 0.1051], ["Ga", 0.3333, 0.6667, 0.1051], ["Ga", 0.3333, 0.1667, 0.1051], ["Ga", 0.5, 0.5, 0.1051], ["Ga", 0.6667, 0.8333, 0.1051], ["Ga", 0.5, 0.0, 0.1051], ["Ga", 0.6667, 0.3333, 0.1051], ["Ga", 0.8333, 0.6667, 0.1051], ["Ga", 0.8333, 0.1667, 0.1051], ["N", 0.1667, 0.6667, 0.118], ["N", 0.3333, 1.0, 0.118], ["N", 0.1667, 0.1667, 0.118], ["N", 0.3333, 0.5, 0.118], ["N", 0.5, 0.8333, 0.118], ["N", 0.5, 0.3333, 0.118], ["N", 0.6667, 0.6667, 0.118], ["N", 0.8333, 1.0, 0.118], ["N", 0.6667, 0.1667, 0.118], ["N", 0.8333, 0.5, 0.118], ["N", 0.0, 0.8333, 0.118], ["N", 1.0, 0.3333, 0.118], ["Ga", 0.1667, 0.6667, 0.1576], ["Ga", 0.3333, 1.0, 0.1576], ["Ga", 0.1667, 0.1667, 0.1576], ["Ga", 0.3333, 0.5, 0.1576], ["Ga", 0.5, 0.8333, 0.1576], ["Ga", 0.5, 0.3333, 0.1576], ["Ga", 0.6667, 0.6667, 0.1576], ["Ga", 0.8333, 1.0, 0.1576], ["Ga", 0.6667, 0.1667, 0.1576], ["Ga", 0.8333, 0.5, 0.1576], ["Ga", 0.0, 0.8333, 0.1576], ["Ga", 1.0, 0.3333, 0.1576], ["N", 0.0, 0.5, 0.1706], ["N", 0.1667, 0.8333, 0.1706], ["N", 0.0, 0.0, 0.1706], ["N", 0.1667, 0.3333, 0.1706], ["N", 0.3333, 0.6667, 0.1706], ["N", 0.3333, 0.1667, 0.1706], ["N", 0.5, 0.5, 0.1706], ["N", 0.6667, 0.8333, 0.1706], ["N", 0.5, 0.0, 0.1706], ["N", 0.6667, 0.3333, 0.1706], ["N", 0.8333, 0.6667, 0.1706], ["N", 0.8333, 0.1667, 0.1706], ["Ga", 0.0, 0.5, 0.2102], ["Ga", 0.1667, 0.8333, 0.2102], ["Ga", 0.0, 0.0, 0.2102], ["Ga", 0.1667, 0.3333, 0.2102], ["Ga", 0.3333, 0.6667, 0.2102], ["Ga", 0.3333, 0.1667, 0.2102], ["Ga", 0.5, 0.5, 0.2102], ["Ga", 0.6667, 0.8333, 0.2102], ["Ga", 0.5, 0.0, 0.2102], ["Ga", 0.6667, 0.3333, 0.2102], ["Ga", 0.8333, 0.6667, 0.2102], ["Ga", 0.8333, 0.1667, 0.2102], ["N", 0.1667, 0.6667, 0.2231], ["N", 0.3333, 1.0, 0.2231], ["N", 0.1667, 0.1667, 0.2231], ["N", 0.3333, 0.5, 0.2231], ["N", 0.5, 0.8333, 0.2231], ["N", 0.5, 0.3333, 0.2231], ["N", 0.6667, 0.6667, 0.2231], ["N", 0.8333, 1.0, 0.2231], ["N", 0.6667, 0.1667, 0.2231], ["N", 0.8333, 0.5, 0.2231], ["N", 0.0, 0.8333, 0.2231], ["N", 1.0, 0.3333, 0.2231], ["H", 0.3333, 1.0, 0.2437], ["H", 0.1667, 0.1667, 0.2437], ["H", 0.3333, 0.5, 0.2437], ["H", 0.5, 0.8333, 0.2437], ["H", 0.6667, 0.6667, 0.2437], ["H", 0.6667, 0.1667, 0.2437], ["H", 0.8333, 0.5, 0.2437], ["H", 0.0, 0.8333, 0.2437], ["H", 1.0, 0.3333, 0.2437], ["N", 0.1237, 0.8158, 0.6084], ["O", 0.4972, 0.9967, 0.682], ["N", 0.9675, 0.0594, 0.8568], ["O", 0.1042, 0.0854, 0.9199], ["N", 0.9988, 0.0584, 0.7973], ["Sr", 0.4576, 0.2654, 0.8016], ["Sr", 0.313, 0.4954, 0.9283], ["Si", 0.8554, 0.8837, 0.8458], ["O", 0.2945, 0.4712, 0.6876], ["O", 0.6677, 0.1494, 0.6461], ["O", 0.2286, 0.5332, 0.8095], ["O", 0.6087, 0.8335, 0.8807], ["Si", 0.0098, 0.2311, 0.8699], ["Sr", 0.5305, 0.3658, 0.9341], ["N", 0.5522, 0.087, 0.8012], ["O", 0.032, 0.5334, 0.9638], ["O", 0.4348, 0.224, 0.8937], ["Si", 0.4934, 0.9671, 0.7751], ["O", 0.4483, 0.1088, 0.8497], ["O", 0.4008, 0.1202, 0.6493], ["O", 0.8575, 0.8044, 0.7027], ["O", 0.6776, 0.2296, 0.7303], ["Sr", 0.2467, 0.8426, 0.652], ["O", 0.809, 0.6824, 0.9645], ["Sr", 0.0097, 0.1602, 0.6295], ["O", 0.9757, 0.8525, 0.8309], ["O", 0.0178, 0.0078, 0.9653], ["O", 0.6737, 0.3288, 0.9613], ["Sr", 0.7325, 0.5104, 0.645], ["O", 0.2, 0.6545, 0.8678], ["Si", 0.843, 0.6622, 0.7162], ["Si", 0.058, 0.4244, 0.8111], ["Si", 0.5291, 0.2614, 0.8669], ["N", 0.0832, 0.2157, 0.709], ["Si", 0.0824, 0.9749, 0.8079], ["O", 0.0458, 0.3333, 0.6629], ["O", 0.0007, 0.4556, 0.7227], ["Si", 0.9784, 0.8203, 0.6182], ["Sr", 0.1967, 0.0795, 0.8774], ["O", 0.6709, 0.6938, 0.6627], ["Sr", 0.801, 0.0936, 0.7911], ["O", 0.6793, 0.8371, 0.9655], ["Si", 0.6719, 0.1658, 0.6136], ["O", 0.9665, 0.6135, 0.8958], ["Sr", 0.2071, 0.8683, 0.7468], ["O", 0.2959, 0.185, 0.6074], ["Si", 0.7232, 0.1684, 0.8826], ["O", 0.6109, 0.9302, 0.7657], ["O", 0.193, 0.6501, 0.921], ["Sr", 0.8296, 0.5445, 0.8525], ["Si", 0.1581, 0.3138, 0.6813], ["O", 0.466, 0.8664, 0.8375], ["Sr", 0.4665, 0.3949, 0.6944], ["O", 0.6324, 0.0943, 0.9096], ["Si", 0.1355, 0.6952, 0.8927], ["Sr", 0.1235, 0.0366, 0.6937], ["O", 0.8883, 0.582, 0.692], ["Si", 0.351, 0.2348, 0.6385], ["O", 0.1694, 0.2916, 0.96], ["O", 0.5351, 0.0206, 0.6032], ["N", 0.7137, 0.8622, 0.8285], ["O", 0.18, 0.7194, 0.7032], ["Si", 0.6228, 0.8996, 0.8505], ["Sr", 0.9816, 0.8119, 0.9288], ["O", 0.9617, 0.9497, 0.6033], ["O", 0.1537, 0.3783, 0.6023], ["Sr", 0.5012, 0.6897, 0.7849], ["Si", 0.6509, 0.7136, 0.8906], ["O", 0.4462, 0.0454, 0.7527], ["Si", 0.827, 0.8245, 0.6692], ["O", 0.3129, 0.6626, 0.9645], ["O", 0.628, 0.5225, 0.7838], ["O", 0.4805, 0.395, 0.6391], ["N", 0.6748, 0.0756, 0.8529], ["Sr", 0.8605, 0.3577, 0.9332], ["Si", 0.1769, 0.6665, 0.9536], ["N", 0.3166, 0.1524, 0.958], ["O", 0.552, 0.3806, 0.846], ["Sr", 0.2083, 0.7447, 0.8199], ["O", 0.3806, 0.7309, 0.6517], ["Si", 0.5619, 0.4888, 0.7534], ["O", 0.3516, 0.8157, 0.779], ["O", 0.1935, 0.8633, 0.8969], ["N", 0.519, 0.5481, 0.9595], ["O", 0.8086, 0.1573, 0.6033], ["O", 0.6805, 0.3114, 0.6045], ["Sr", 0.405, 0.7173, 0.6983], ["Si", 0.5155, 0.1858, 0.7331], ["Sr", 0.3958, 0.0108, 0.9263], ["O", 0.4975, 0.669, 0.5919], ["O", 0.6902, 0.3004, 0.8759], ["N", 0.4355, 0.5227, 0.7464], ["O", 0.1987, 0.1276, 0.8274], ["Si", 0.6728, 0.6955, 0.9524], ["O", 0.17, 0.9199, 0.7929], ["Si", 0.0227, 0.6036, 0.7125], ["O", 0.1809, 0.8121, 0.9614], ["Sr", 0.3269, 0.51, 0.6356], ["Sr", 0.8493, 0.2192, 0.6952], ["N", 0.2266, 0.2296, 0.6598], ["Sr", 0.1696, 0.3909, 0.7434], ["Sr", 0.8167, 0.0204, 0.9294], ["O", 0.7886, 0.753, 0.8689], ["O", 0.5237, 0.317, 0.7525], ["O", 0.828, 0.9725, 0.6662], ["Si", 0.0547, 0.1511, 0.8263], ["O", 0.9857, 0.3458, 0.7829], ["N", 0.9676, 0.6769, 0.738], ["Sr", 0.8279, 0.4311, 0.7598], ["O", 0.686, 0.5532, 0.7281], ["O", 0.8428, 0.1801, 0.9622], ["Si", 0.1588, 0.1382, 0.9505], ["O", 0.6208, 0.2999, 0.6782], ["Sr", 0.3116, 0.5159, 0.8558], ["Si", 0.5397, 0.1424, 0.6674], ["O", 0.9818, 0.5113, 0.821], ["N", 0.9637, 0.8272, 0.6522], ["O", 0.8351, 0.6757, 0.6052], ["N", 0.7285, 0.7481, 0.9204], ["N", 0.8921, 0.2334, 0.8904], ["O", 0.1684, 0.3115, 0.8822], ["N", 0.0429, 0.2944, 0.8347], ["Si", 0.5325, 0.0427, 0.8334], ["O", 0.5048, 0.5669, 0.8892], ["Sr", 0.6073, 0.8779, 0.6395], ["O", 0.3851, 0.1485, 0.713]]}, "definitions": "The barrier for holes is the channel's valence edge less the insulator's, and that for electrons is the insulator's conduction edge less the channel's. By our own rule, the glass's valence edge passes over one filled level for every 20 anions, which in oxides usually puts it 0.2 to 0.7 eV under the highest, and with nitrogen can put it further. Its conduction edge passes over up to as many empty levels that are spread over fewer than ten atoms.", "notes_on_the_results": {"known_limit": "Against 12 measured cases on GaN and SiC, ten of this method's conduction edges were within about 0.8 eV, as often high as low. MgO's was about 3 eV too low, and that of an oxide of Al and Ti 1.5 eV too high. So a change in the barrier for electrons between insulators was no better than predicting none. "}, "run_times": ["r²SCAN and HSE06 on the channel's crystal (4 atoms): 11 s on 16 vCPUs (Intel Xeon).", "melt, quench and vibrations of the glass with PET-MAD, 6 runs (109 atoms): 3,058 to 3,167 s each on 4 vCPUs (AMD EPYC).", "r²SCAN relaxation of the glass in the DFT code, 6 runs (109 atoms): 121 to 418 s each on 16 vCPUs (AMD EPYC, Intel Xeon).", "levels of the glass in the DFT code, once with HSE06 and twice with dielectric-dependent PBE0, 6 runs (109 atoms): 290 to 366 s each on 16 vCPUs (Intel Xeon).", "melt and quench of the insulator on the channel with PET-MAD, 10 runs (294 atoms): 834 to 1,782 s each on 16 vCPUs (AMD EPYC, Intel Xeon).", "r²SCAN relaxation of the stack in the DFT code, 10 runs (384 atoms): 383 to 1,456 s each on 16 vCPUs (Intel Xeon)."]}